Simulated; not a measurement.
{"subject": "A step of wet etching: the Si–Si bond of Si(SiH₃)₂F–SiH₃, attacked in water by H₃O⁺ (hydrolysis), with 3 further water molecules", "context": "The cluster is a free molecule that stands for one site of silicon, with no lattice to hold it. The etchant is met in acid baths. Clusters and etchants are crossed systematically, so this needn't be a workable etch, and one step's rate isn't a film's etch rate.", "cluster_smiles": "F[Si:1]([SiH3])([SiH3])[SiH3:2]", "etchant_smiles": "[OH3+:3]", "numbered_atoms": "1 is the centre, 2 leaves it, and 3 or an atom like it attacks. Protons on N, O, S and halogens are free to move, so the names are of the starting forms.", "total_charge": 1, "method": {"search": "A learned potential (OrbMol-v2), with a correction for the solvent that we fitted to DFT, searched at random for the complexes, intermediates and saddles, with protons passing directly or by way of the other molecules. It kept only paths on which the named etchant breaks the named bond, though a water may bind the centre too, and which leave the cluster's other bonds whole. So an attack by another of the molecules, on another bond or on a capping group may be faster. Most of that search ran on a quicker network that we taught to copy the potential, which then refined the lowest. All structures are closed shells, so no path by way of radicals, or of the solid's own electrons and holes, was searched.", "structures_and_vibrations": "B3LYP-D4 in PySCF, in a C-PCM continuum of water with SMD's radii (but at least 2 Å for metals), then converged the lowest candidates, followed each saddle downhill to both its ends by relaxations in short steps, and gave the vibrations, by differences of its forces. Its basis is def2-SVP on H to F, and def2-TZVP on heavier atoms without the main groups' f functions, with diffuse functions on N, chalcogens and halogens. Every structure, vibration and energy here is from DFT or beyond. ", "energies": "Final energies are single points by PySCF, in the def2-TZVPD basis with density fitting, in SMD's continuum of water at 25 °C, with SMD18's radii for Br and I and at least 2 Å for each metal. Elements past Kr have def2's scalar-relativistic core potentials, and there is no other relativity, no spin–orbit coupling and no counterpoise correction. The second continuum is C-PCM, with 1.2 times the van der Waals radii (1.32 Å for H, and at least 2.4 Å for metals) and no surface tensions. The values in a vacuum are on the same structures. There most ions with two or more negative charges don't bind their last electrons, which only the basis holds in. CCSD(T) is a composite estimate of its basis limit in a vacuum, with ωB97M-V's solvation energy added: Hartree–Fock in quadruple zeta, MP2's correlation extrapolated from triple and quadruple zeta (both by PySCF), and Psi4's DLPNO-CCSD(T) less its local MP2 in triple zeta, with its normal cut-offs, but for a tight one on pairs and looser ones on triples. The bases are jun-cc-pV(n+d)Z for H, B to F and Al to Cl, cc-pwCVnZ for the d block, and aug-cc-pwCVnZ less its highest diffuse shell for the heavier p block, with core potentials from Cu on. The d block's outer cores and the heavier p block's d shells are correlated, and other cores are frozen. On 14 small reactions of ours, the local approximation was 0.014 eV (0.6% of their mean size) from canonical CCSD(T) on average, and at most 0.04 eV (3%), and bound every complex a little too weakly.", "charges_and_bond_orders": "Charges, Wiberg's bond orders (both in intrinsic atomic orbitals) and frontier levels are ωB97M-V's in SMD. Atoms are numbered by their lines in that point's own structure, and angles are in degrees.", "free_energies": "A free energy adds to each method's energy the zero-point and thermal terms of a rigid rotor and harmonic oscillator, with Grimme's free-rotor entropy for soft modes, at 1 mol/L. Each state is the lowest arrangement that was found for it, with no symmetry number or entropy of conformers, so values are for one bond. Changes of conformer and of hydrogen bonds, the moves of protons away from an intermediate's centre or within the reactants' and products' complexes, and a metal's uptake of water are all taken to be fast.", "barriers_and_rates": "The barrier is the largest rise in free energy along the path, from the separate reactants, their complex, or any intermediate that is reached before that rise's top. B3LYP-D4, with estimated thermal terms, judges which minima off the path are so reached. But where such a minimum seemed deep enough to raise the barrier, and its way in lay within about 30 kJ/mol of that top, ωB97M-V at 25 °C settles it for all methods. Every method's barrier is along the path that is lowest by ωB97M-V, which needn't be its own lowest. Rates are Eyring's, with no tunnelling or recrossing. The continuum is that of pure water at 25 °C at every temperature, which is a rough stand-in for a hot or concentrated bath, and its own entropy is counted in the energy. Bringing molecules together costs a gas's entropy here, so a barrier from the separate reactants probably grows too fast with temperature, by roughly 15 kJ/mol in 100 K, and these rates give no reliable activation energy."}, "known_errors": "These calculations missed their check against measurements, in every method. On 31 measured rates of molecules in water, ωB97M-V's barriers are 13 kJ/mol (17%) off on average, which is over a hundredfold in rate. It orders 49 of 53 clearly different pairs of molecules' rates rightly, but its differences are about as far off as the measured ones are large. Against 19 etch rates of Si, Ge and their compounds, each taken as one site's barrier, it's 27 kJ/mol (30%) off, and orders only 16 of 21 clear pairs rightly, so it doesn't predict selectivities. Its 22 activation energies are 30 kJ/mol (51%) too low on average. No molecule tested an oxidation, fluoride's attack on Si, or any bond of Si or Ge but Si–O, and nothing tested HfO₂, ZrO₂, a low-k film or any III–V compound but AlN. For Si–Si and Si–H bonds, ωB97M-V's barriers are 4 kJ/mol (5%) off on average against five etch rates of silicon, in baths with no oxidant. H₃O⁺ has to stay beside the bond, and one of its own few waters attacks, so its barrier is probably higher than in a bath. Water's own path also runs in such a bath, so a barrier above water's doesn't mean that this etchant slows the step. In our own tests, three new searches in place of the one, with an earlier and less thorough way of following them up, moved 102 barriers by 4 kJ/mol (6%) on average, 13 of them by over 10, and by at most 26. Converging and vibrating the structures again in a triple-zeta basis on every atom moved 21 smaller cases' barriers by 1.2 kJ/mol (1.4%) on average, and by at most 4. The forces leave out the grid's response. Adding it, on a finer grid, moved 34 structures' free energies by 0.3 kJ/mol on average (0.4% of a typical barrier), and by at most 3.", "separate_reactants": {"about": "The zero of every level is the cluster alone at 1 mol/L, and the etchant together with its waters at 1 mol/L, each in the continuum.", "cluster": {"centre": "Si2", "centre's_charge": 0.55, "centre's_neighbours": [{"atoms": "Si2–Si5", "group": "SiH₃, which leaves", "length_ang": 2.353, "bond_order": 0.97, "charge": 0.38}, {"atoms": "Si2–F1", "group": "F", "length_ang": 1.655, "bond_order": 0.59, "charge": -0.59, "hydrogen_bonds_accepted": 0, "angle_from_the_leaving_atom": 108}, {"atoms": "Si2–Si3", "group": "SiH₃", "length_ang": 2.353, "bond_order": 0.97, "charge": 0.38, "angle_from_the_leaving_atom": 111}, {"atoms": "Si2–Si4", "group": "SiH₃", "length_ang": 2.353, "bond_order": 0.97, "charge": 0.38, "angle_from_the_leaving_atom": 111}], "highest_filled_eV": -9.659, "lowest_empty_eV": 0.557}, "etchant_with_its_waters": {"molecules": "H₃O⁺ + 3 H₂O", "highest_filled_eV": -12.24, "imaginary_modes_counted_as_real_per_cm": ["30i"]}}, "mechanism": "associative: the centre takes a new group, and the bond breaks afterwards", "lowest_path_found": [{"point": "the reactants' complex", "molecules": "Si₄H₉F + H₃O⁺ + 3 H₂O", "free_energy_at_25_C_kJ_per_mol": {"ωB97M-V": 36.4, "PBE0-D3(BJ)": 33.3, "r²SCAN-D4": 35.2, "CCSD(T)": 37.9, "ωB97M-V in C-PCM": 44.7}, "energy_without_thermal_terms_by_ωB97M-V_kJ_per_mol": -22.6, "centre": "Si2", "centre's_charge": 0.52, "centre's_neighbours": [{"atoms": "Si2–Si5", "group": "SiH₃, which leaves", "length_ang": 2.355, "bond_order": 0.97, "charge": 0.39}, {"atoms": "Si2–F1", "group": "F", "length_ang": 1.67, "bond_order": 0.57, "charge": -0.58, "hydrogen_bonds_accepted": 2, "angle_from_the_leaving_atom": 108}, {"atoms": "Si2–Si3", "group": "SiH₃", "length_ang": 2.355, "bond_order": 0.97, "charge": 0.39, "angle_from_the_leaving_atom": 112}, {"atoms": "Si2–Si4", "group": "SiH₃", "length_ang": 2.354, "bond_order": 0.97, "charge": 0.39, "angle_from_the_leaving_atom": 111}], "imaginary_modes_counted_as_real_per_cm": ["25i"]}, {"point": "held point 1", "what": "No lower saddle was found for this part, in which Si2–O8 forms. In its place this is the structure relaxed with Si2–O8 held apart, from which DFT falls to the bonded side when it's let go.", "force_left_on_that_bond_eV_per_ang": 0.13, "free_energy_at_25_C_kJ_per_mol": {"ωB97M-V": 104.3, "PBE0-D3(BJ)": 114.3, "r²SCAN-D4": 113.7, "LC-ωPBE-D3(BJ)": 110.0, "CCSD(T)": 107.6, "ωB97M-V in C-PCM": 123.6}, "energy_without_thermal_terms_by_ωB97M-V_kJ_per_mol": 41.1, "centre": "Si2", "centre's_charge": 0.5, "centre's_neighbours": [{"atoms": "Si2–Si5", "group": "SiH₃, which leaves", "length_ang": 2.353, "bond_order": 0.97, "charge": 0.4}, {"atoms": "Si2–F1", "group": "F", "length_ang": 1.701, "bond_order": 0.53, "charge": -0.56, "hydrogen_bonds_accepted": 1, "angle_from_the_leaving_atom": 103}, {"atoms": "Si2–Si3", "group": "SiH₃", "length_ang": 2.359, "bond_order": 0.97, "charge": 0.4, "angle_from_the_leaving_atom": 113}, {"atoms": "Si2–Si4", "group": "SiH₃", "length_ang": 2.352, "bond_order": 0.97, "charge": 0.4, "angle_from_the_leaving_atom": 118}, {"atoms": "Si2–O8", "group": "OH₂", "length_ang": 3.366, "bond_order": 0, "charge": -0.82, "hydrogen_bonds_accepted": 0, "angle_from_the_leaving_atom": 81}]}, {"point": "intermediate 1", "what": "an adduct", "molecules": "Si₄H₁₁OF + H₃O⁺ + 2 H₂O", "free_energy_at_25_C_kJ_per_mol": {"ωB97M-V": 90.7, "PBE0-D3(BJ)": 97.2, "r²SCAN-D4": 98.0, "LC-ωPBE-D3(BJ)": 90.9, "CCSD(T)": 104.7, "ωB97M-V in C-PCM": 107.9}, "energy_without_thermal_terms_by_ωB97M-V_kJ_per_mol": 26.3, "centre": "Si2", "centre's_charge": 0.46, "centre's_neighbours": [{"atoms": "Si2–Si5", "group": "SiH₃, which leaves", "length_ang": 2.346, "bond_order": 0.97, "charge": 0.42}, {"atoms": "Si2–F1", "group": "F", "length_ang": 1.891, "bond_order": 0.34, "charge": -0.59, "hydrogen_bonds_accepted": 1, "angle_from_the_leaving_atom": 89}, {"atoms": "Si2–Si3", "group": "SiH₃", "length_ang": 2.35, "bond_order": 0.97, "charge": 0.4, "angle_from_the_leaving_atom": 119}, {"atoms": "Si2–Si4", "group": "SiH₃", "length_ang": 2.349, "bond_order": 0.97, "charge": 0.4, "angle_from_the_leaving_atom": 119}, {"atoms": "Si2–O9", "group": "OH₂", "length_ang": 2.051, "bond_order": 0.34, "charge": -0.72, "hydrogen_bonds_accepted": 0, "angle_from_the_leaving_atom": 90}], "imaginary_modes_counted_as_real_per_cm": ["126i"]}, {"point": "saddle 1", "what": "Between the two ends of its descents, Si2–Si5 breaks, H24 moves from O7 to O8 and H27 moves from O9 to Si5.", "unstable_mode_per_cm": "103i", "that_mode_mostly_changes": ["Si2–Si5", "Si5–H27"], "free_energy_at_25_C_kJ_per_mol": {"ωB97M-V": 166.4, "PBE0-D3(BJ)": 163.7, "r²SCAN-D4": 161.7, "LC-ωPBE-D3(BJ)": 177.4, "CCSD(T)": 184.7, "ωB97M-V in C-PCM": 198.3}, "energy_without_thermal_terms_by_ωB97M-V_kJ_per_mol": 93.7, "centre": "Si2", "centre's_charge": 0.98, "centre's_neighbours": [{"atoms": "Si2–Si5", "group": "SiH₃, which leaves", "length_ang": 3.075, "bond_order": 0.31, "charge": -0.17}, {"atoms": "Si2–F1", "group": "F", "length_ang": 1.677, "bond_order": 0.52, "charge": -0.62, "hydrogen_bonds_accepted": 0, "angle_from_the_leaving_atom": 178}, {"atoms": "Si2–Si3", "group": "SiH₃", "length_ang": 2.342, "bond_order": 0.94, "charge": 0.34, "angle_from_the_leaving_atom": 79}, {"atoms": "Si2–Si4", "group": "SiH₃", "length_ang": 2.354, "bond_order": 0.94, "charge": 0.35, "angle_from_the_leaving_atom": 79}, {"atoms": "Si2–O7", "group": "OH", "length_ang": 1.705, "bond_order": 0.65, "charge": -0.82, "hydrogen_bonds_accepted": 1, "angle_from_the_leaving_atom": 89}], "other_changing_bonds": [{"atoms": "Si5–H27", "length_ang": 2.347, "bond_order": 0.12}, {"atoms": "O7–H24", "length_ang": 1.455, "bond_order": 0.22}, {"atoms": "O8–H24", "length_ang": 1.052, "bond_order": 0.6}]}, {"point": "the products' complex", "molecules": "Si₃H₇OF + SiH₄ + H₃O⁺ + 2 H₂O", "energy_without_thermal_terms_by_ωB97M-V_kJ_per_mol": -102.6, "centre": "Si2", "centre's_charge": 1.11, "centre's_neighbours": [{"atoms": "Si2–Si5", "group": "SiH₄, which leaves", "length_ang": 4.346, "bond_order": 0, "charge": 0.57}, {"atoms": "Si2–F1", "group": "F", "length_ang": 1.641, "bond_order": 0.6, "charge": -0.59, "hydrogen_bonds_accepted": 0}, {"atoms": "Si2–Si3", "group": "SiH₃", "length_ang": 2.359, "bond_order": 0.94, "charge": 0.33}, {"atoms": "Si2–Si4", "group": "SiH₃", "length_ang": 2.354, "bond_order": 0.95, "charge": 0.36}, {"atoms": "Si2–O8", "group": "OH", "length_ang": 1.653, "bond_order": 0.76, "charge": -0.86, "hydrogen_bonds_accepted": 1}]}], "barrier": {"range_over_the_methods_kJ_per_mol": 36.6, "that_range_as_percent_of_ωB97M-V's_barrier": 22, "by_ωB97M-V_it_runs": "from the separate reactants to saddle 1", "its_parts_by_ωB97M-V_kJ_per_mol": {"energy_in_a_vacuum": 270.7, "the_continuum": -177.0, "zero_point_energy": 10.6, "thermal_enthalpy": -7.0, "minus_T_times_entropy": 69.1}, "the_same_rise_by_the_structures'_B3LYP-D4_kJ_per_mol": 183.8}, "rates": [{"celsius": 25, "barrier_by_ωB97M-V_kJ_per_mol": 166.4, "log10_of_the_rate_per_second_with_1_mol_per_L_of_etchant": {"ωB97M-V": -16.4, "PBE0-D3(BJ)": -15.9, "r²SCAN-D4": -15.5, "LC-ωPBE-D3(BJ)": -18.3, "CCSD(T)": -19.6, "ωB97M-V in C-PCM": -22.0}, "log10_of_the_dilute_rate_constant_from_the_separate_reactants_by_ωB97M-V_L_per_mol_s": -16.4}, {"celsius": 80, "barrier_by_ωB97M-V_kJ_per_mol": 178.4, "log10_of_the_rate_per_second_with_1_mol_per_L_of_etchant": {"ωB97M-V": -13.5, "PBE0-D3(BJ)": -13.1, "r²SCAN-D4": -12.8, "LC-ωPBE-D3(BJ)": -15.1, "CCSD(T)": -16.2, "ωB97M-V in C-PCM": -18.2}}, {"celsius": 160, "barrier_by_ωB97M-V_kJ_per_mol": 195.7, "log10_of_the_rate_per_second_with_1_mol_per_L_of_etchant": {"ωB97M-V": -10.6, "PBE0-D3(BJ)": -10.3, "r²SCAN-D4": -10.1, "LC-ωPBE-D3(BJ)": -12.0, "CCSD(T)": -12.8, "ωB97M-V in C-PCM": -14.5}}], "another_path": {"mechanism": "direct: no adduct of the new group was found to lie on the path", "points": ["the reactants' complex", {"point": "saddle 2", "what": "Between the two ends of its descents, Si2–O9 forms, Si2–Si5 breaks and H27 moves from O9 to Si5.", "unstable_mode_per_cm": "314i", "that_mode_mostly_changes": ["Si5–H27"], "free_energy_at_25_C_kJ_per_mol": {"ωB97M-V": 167.2, "PBE0-D3(BJ)": 164.5, "r²SCAN-D4": 162.3, "LC-ωPBE-D3(BJ)": 178.4, "CCSD(T)": 182.5, "ωB97M-V in C-PCM": 183.6}, "energy_without_thermal_terms_by_ωB97M-V_kJ_per_mol": 106.8, "centre": "Si2", "centre's_charge": 0.98, "centre's_neighbours": [{"atoms": "Si2–Si5", "group": "SiH₃, which leaves", "length_ang": 3.298, "bond_order": 0.19, "charge": -0.14}, {"atoms": "Si2–F1", "group": "F", "length_ang": 1.656, "bond_order": 0.57, "charge": -0.57, "hydrogen_bonds_accepted": 1, "angle_from_the_leaving_atom": 166}, {"atoms": "Si2–Si3", "group": "SiH₃", "length_ang": 2.343, "bond_order": 0.96, "charge": 0.4, "angle_from_the_leaving_atom": 78}, {"atoms": "Si2–Si4", "group": "SiH₃", "length_ang": 2.351, "bond_order": 0.95, "charge": 0.36, "angle_from_the_leaving_atom": 82}, {"atoms": "Si2–O9", "group": "OH₂", "length_ang": 1.759, "bond_order": 0.56, "charge": -0.72, "hydrogen_bonds_accepted": 0, "angle_from_the_leaving_atom": 69}], "other_changing_bonds": [{"atoms": "Si5–H27", "length_ang": 2.144, "bond_order": 0.24}, {"atoms": "O9–H27", "length_ang": 1.063, "bond_order": 0.58}]}, "the products' complex"], "barrier_at_25_C_kJ_per_mol": {"ωB97M-V": 167.2, "PBE0-D3(BJ)": 164.5, "r²SCAN-D4": 162.3, "LC-ωPBE-D3(BJ)": 178.4, "CCSD(T)": 182.5, "ωB97M-V in C-PCM": 183.6}}, "a_third_path": {"mechanism": "associative: the centre takes a new group, and the bond breaks afterwards", "points": ["the reactants' complex", {"point": "saddle 3", "what": "Between the two ends of its descents, Si2–O7 forms and H21 moves from O7 to O6.", "unstable_mode_per_cm": "452i", "that_mode_mostly_changes": ["O6–H21", "O7–H21"], "free_energy_at_25_C_kJ_per_mol": {"ωB97M-V": 128.6, "PBE0-D3(BJ)": 125.9, "r²SCAN-D4": 119.8, "LC-ωPBE-D3(BJ)": 132.6, "CCSD(T)": 142.8, "ωB97M-V in C-PCM": 153.3}, "energy_without_thermal_terms_by_ωB97M-V_kJ_per_mol": 64.9, "note": "By ωB97M-V, with the thermal terms, it lies under a neighbouring minimum, and so is no barrier from that side.", "centre": "Si2", "centre's_charge": 0.7, "centre's_neighbours": [{"atoms": "Si2–Si5", "group": "SiH₃, which leaves", "length_ang": 2.443, "bond_order": 0.85, "charge": 0.21}, {"atoms": "Si2–F1", "group": "F", "length_ang": 1.741, "bond_order": 0.42, "charge": -0.66, "hydrogen_bonds_accepted": 0, "angle_from_the_leaving_atom": 165}, {"atoms": "Si2–Si3", "group": "SiH₃", "length_ang": 2.347, "bond_order": 0.95, "charge": 0.34, "angle_from_the_leaving_atom": 96}, {"atoms": "Si2–Si4", "group": "SiH₃", "length_ang": 2.367, "bond_order": 0.93, "charge": 0.33, "angle_from_the_leaving_atom": 92}, {"atoms": "Si2–O7", "group": "OH₂", "length_ang": 1.882, "bond_order": 0.46, "charge": -0.7, "hydrogen_bonds_accepted": 1, "angle_from_the_leaving_atom": 87}], "other_changing_bonds": [{"atoms": "O6–H21", "length_ang": 1.246, "bond_order": 0.38}, {"atoms": "O7–H21", "length_ang": 1.177, "bond_order": 0.45}]}, {"point": "intermediate 2", "what": "an adduct", "molecules": "Si₄H₁₀OF⁻ + 2 H₃O⁺ + H₂O", "free_energy_at_25_C_kJ_per_mol": {"ωB97M-V": 130.2, "PBE0-D3(BJ)": 128.0, "r²SCAN-D4": 125.0, "LC-ωPBE-D3(BJ)": 134.2, "CCSD(T)": 146.5, "ωB97M-V in C-PCM": 164.7}, "energy_without_thermal_terms_by_ωB97M-V_kJ_per_mol": 54.4, "centre": "Si2", "centre's_charge": 0.74, "centre's_neighbours": [{"atoms": "Si2–Si5", "group": "SiH₃, which leaves", "length_ang": 2.468, "bond_order": 0.81, "charge": 0.17}, {"atoms": "Si2–F1", "group": "F", "length_ang": 1.782, "bond_order": 0.39, "charge": -0.68, "hydrogen_bonds_accepted": 0, "angle_from_the_leaving_atom": 173}, {"atoms": "Si2–Si3", "group": "SiH₃", "length_ang": 2.357, "bond_order": 0.93, "charge": 0.33, "angle_from_the_leaving_atom": 92}, {"atoms": "Si2–Si4", "group": "SiH₃", "length_ang": 2.355, "bond_order": 0.93, "charge": 0.33, "angle_from_the_leaving_atom": 92}, {"atoms": "Si2–O7", "group": "OH", "length_ang": 1.792, "bond_order": 0.56, "charge": -0.78, "hydrogen_bonds_accepted": 2, "angle_from_the_leaving_atom": 89}]}, {"point": "saddle 4", "what": "Between the two ends of its descents, Si2–Si5 breaks, H21 moves from O6 to O7 and H22 moves from O7 to Si5.", "unstable_mode_per_cm": "73i", "that_mode_mostly_changes": ["Si5–H22", "Si2–Si5"], "free_energy_at_25_C_kJ_per_mol": {"ωB97M-V": 169.2, "PBE0-D3(BJ)": 169.4, "r²SCAN-D4": 165.6, "LC-ωPBE-D3(BJ)": 183.9, "CCSD(T)": 182.6, "ωB97M-V in C-PCM": 201.0}, "energy_without_thermal_terms_by_ωB97M-V_kJ_per_mol": 104.2, "centre": "Si2", "centre's_charge": 1.06, "centre's_neighbours": [{"atoms": "Si2–Si5", "group": "SiH₃, which leaves", "length_ang": 3.55, "bond_order": 0.1, "charge": -0.21}, {"atoms": "Si2–F1", "group": "F", "length_ang": 1.64, "bond_order": 0.61, "charge": -0.59, "hydrogen_bonds_accepted": 0, "angle_from_the_leaving_atom": 164}, {"atoms": "Si2–Si3", "group": "SiH₃", "length_ang": 2.357, "bond_order": 0.94, "charge": 0.35, "angle_from_the_leaving_atom": 82}, {"atoms": "Si2–Si4", "group": "SiH₃", "length_ang": 2.353, "bond_order": 0.94, "charge": 0.35, "angle_from_the_leaving_atom": 77}, {"atoms": "Si2–O7", "group": "OH", "length_ang": 1.702, "bond_order": 0.64, "charge": -0.83, "hydrogen_bonds_accepted": 2, "angle_from_the_leaving_atom": 64}], "other_changing_bonds": [{"atoms": "Si5–H22", "length_ang": 2.195, "bond_order": 0.22}, {"atoms": "O6–H21", "length_ang": 1.028, "bond_order": 0.64}, {"atoms": "O7–H21", "length_ang": 1.551, "bond_order": 0.17}, {"atoms": "O7–H22", "length_ang": 1.046, "bond_order": 0.61}]}, "the products' complex"], "barrier_at_25_C_kJ_per_mol": {"ωB97M-V": 169.2, "PBE0-D3(BJ)": 169.4, "r²SCAN-D4": 165.6, "LC-ωPBE-D3(BJ)": 183.9, "CCSD(T)": 182.6, "ωB97M-V in C-PCM": 201.0}}, "net_reaction": {"about": "That bond's reaction with the neutral reagent, between separate molecules in the continuum with no explicit water, each at 1 mol/L but for water, which is pure. Against eight measured equilibria, ωB97M-V's net reactions are 28 kJ/mol (109%) too favourable for the four in which HF replaces a borate's OH, and 6 (47%) off on average for the rest.", "smiles": "F[Si]([SiH3])([SiH3])[SiH3] + O >> O[Si](F)([SiH3])[SiH3] + [SiH4]", "free_energy_at_25_C_kJ_per_mol": {"ωB97M-V": -101.8, "PBE0-D3(BJ)": -79.6, "r²SCAN-D4": -94.0, "LC-ωPBE-D3(BJ)": -87.3, "CCSD(T)": -95.5, "ωB97M-V in C-PCM": -106.1}, "energy_without_thermal_terms_by_ωB97M-V_kJ_per_mol": -86.4}, "other_saddles_or_held_points": {"about": "These are the structures' own B3LYP-D4 energies, with no thermal terms, above the reactants' complex. None is on the paths above.", "list": [{"between": ["intermediate 2", "intermediate 1"], "is_a_saddle": true, "energy_kJ_per_mol": 94.1, "changing_bonds_ang": ["O–H 1.16", "O–H 1.26"]}]}, "starts_in_the_search": 8583, "doubts": ["Some of these results are doubtful; see the notes after them."], "series": ["Si–SiH₃, with F or SiH₃ on the centre, in which what changes is the number of SiH₃ groups on the centre", "MF with three M′H₃ groups, one of which leaves, in which what changes is the elements M and M′", "Si(SiH₃)₂F–SiH₃ with each etchant"], "structures_ang": {"the separate cluster": ["F -0.665 1.652 -1.387", "Si -0.177 0.442 -0.370", "Si -0.262 -1.583 -1.567", "Si 2.020 0.928 0.317", "Si -1.659 0.408 1.457", "H 0.639 -1.534 -2.748", "H 0.185 -2.668 -0.656", "H -1.647 -1.870 -2.024", "H 2.937 0.975 -0.852", "H 2.462 -0.149 1.241", "H 2.073 2.232 1.028", "H -1.228 -0.676 2.378", "H -1.630 1.705 2.182", "H -3.047 0.138 1.001"], "the reactants' complex": ["F -1.229 0.815 -0.373", "Si -0.267 0.054 -1.507", "Si 1.911 0.927 -1.307", "Si -1.189 0.550 -3.616", "Si -0.330 -2.257 -1.064", "O 2.066 -1.280 2.383", "O 0.165 2.419 1.617", "O 0.051 0.223 2.956", "O -2.089 -0.758 1.915", "H 2.501 0.606 0.017", "H 1.902 2.399 -1.498", "H 2.732 0.297 -2.374", "H -2.581 0.040 -3.708", "H -1.187 2.017 -3.849", "H -0.351 -0.114 -4.648", "H -1.729 -2.756 -1.097", "H 0.271 -2.568 0.257", "H 0.458 -2.930 -2.130", "H 1.771 -2.052 1.871", "H 0.848 -0.368 2.706", "H 2.683 -0.816 1.792", "H -0.147 3.203 2.097", "H -0.494 2.265 0.917", "H 0.140 1.118 2.467", "H -0.802 -0.209 2.590", "H -2.888 -0.634 2.452", "H -2.214 -0.192 1.133"], "held point 1": ["F -1.327 -1.560 -1.368", "Si -0.618 -0.477 -0.265", "Si -2.422 0.306 1.040", "Si 0.857 -1.853 0.944", "Si 0.294 1.179 -1.667", "O -3.760 -2.228 -1.894", "O 2.954 1.572 1.646", "O 0.238 1.762 2.098", "O 3.324 -0.009 -0.582", "H -2.561 1.780 0.944", "H -2.278 -0.098 2.460", "H -3.665 -0.317 0.500", "H 1.743 -2.602 0.018", "H 1.666 -1.058 1.896", "H 0.038 -2.833 1.708", "H -0.835 1.911 -2.303", "H 1.109 0.552 -2.737", "H 1.115 2.140 -0.896", "H -2.806 -1.959 -1.713", "H -4.034 -1.863 -2.761", "H -4.328 -1.825 -1.203", "H 3.122 1.032 0.837", "H 3.371 2.428 1.470", "H 1.206 1.720 1.910", "H -0.062 2.567 1.652", "H 3.939 -0.738 -0.410", "H 3.720 0.473 -1.325"], "intermediate 1": ["F 1.969 0.438 0.995", "Si 0.926 -0.285 -0.408", "Si 0.091 1.867 -0.850", "Si -0.094 -1.707 1.159", "Si 2.903 -0.986 -1.459", "O 1.272 1.614 3.013", "O -3.158 0.686 0.662", "O -2.728 -0.888 -1.531", "O -0.183 -1.146 -1.902", "H 1.189 2.715 -1.388", "H -1.024 1.863 -1.831", "H -0.381 2.491 0.415", "H -1.066 -2.653 0.557", "H -0.801 -0.883 2.178", "H 0.963 -2.485 1.859", "H 3.487 -2.135 -0.716", "H 3.896 0.120 -1.456", "H 2.665 -1.408 -2.865", "H 0.687 1.030 3.537", "H 1.564 1.105 2.141", "H 0.743 2.396 2.754", "H -2.494 0.639 1.368", "H -3.214 1.629 0.442", "H -2.880 -0.327 -0.729", "H -3.157 -1.736 -1.338", "H 0.018 -0.884 -2.816", "H -1.194 -1.068 -1.792"], "saddle 1": ["F -0.366 2.063 1.924", "Si -0.884 1.011 0.725", "Si -0.769 -1.029 1.870", "Si -2.953 1.981 0.160", "Si -1.909 -0.939 -1.419", "O 3.022 -1.123 0.426", "O 0.380 1.454 -0.328", "O 2.776 1.472 0.394", "O 1.328 -1.597 -1.419", "H -2.026 -1.794 1.664", "H 0.375 -1.844 1.385", "H -0.588 -0.838 3.340", "H -4.058 1.272 0.855", "H -2.949 3.398 0.623", "H -3.219 1.979 -1.301", "H -3.290 -0.864 -0.821", "H -1.826 -2.424 -1.709", "H -2.159 -0.388 -2.803", "H 1.999 -1.404 -0.650", "H 2.750 -1.511 1.277", "H 3.893 -1.506 0.220", "H 0.313 1.106 -1.231", "H 1.630 -1.121 -2.219", "H 1.777 1.526 0.071", "H 2.995 0.482 0.438", "H 3.349 1.882 -0.281", "H 0.407 -1.244 -1.189"], "the products' complex": ["F -1.590 -0.033 -3.087", "Si -0.322 -0.124 -2.049", "Si 0.792 1.950 -2.204", "Si 0.889 -2.067 -2.596", "Si 2.020 0.583 1.542", "O -1.556 -0.437 3.025", "O -1.840 1.518 1.112", "O -0.956 -0.359 -0.541", "O -0.809 -2.088 1.348", "H 0.978 2.303 -3.635", "H 2.122 1.850 -1.552", "H -0.007 3.009 -1.533", "H 2.099 -2.152 -1.741", "H 0.039 -3.266 -2.371", "H 1.298 -2.011 -4.022", "H 3.364 1.196 1.684", "H 1.035 1.636 1.198", "H 2.055 -0.436 0.467", "H -1.678 0.363 2.455", "H -0.850 -0.211 3.654", "H -1.127 -1.420 2.138", "H -2.721 1.892 0.947", "H -1.240 2.280 1.170", "H 1.632 -0.057 2.823", "H -1.312 0.402 0.003", "H -0.851 -1.517 0.504", "H -1.462 -2.806 1.260"], "saddle 2": ["F 0.888 1.856 0.026", "Si -0.380 0.936 0.566", "Si -1.918 2.400 1.556", "Si 0.568 -0.873 1.731", "Si -3.080 -0.940 0.831", "O 2.886 -1.238 -1.524", "O 3.487 0.926 -0.482", "O 0.502 -0.960 -2.591", "O -0.965 0.458 -1.023", "H -2.565 1.715 2.699", "H -2.931 2.802 0.549", "H -1.205 3.611 2.046", "H -0.082 -0.985 3.058", "H 2.023 -0.627 1.914", "H 0.379 -2.123 0.955", "H -3.535 -2.229 0.187", "H -2.769 -1.418 2.226", "H -4.395 -0.233 1.050", "H 1.961 -1.163 -1.928", "H 2.660 1.408 -0.288", "H 2.859 -1.928 -0.836", "H 3.982 1.486 -1.103", "H 3.148 -0.300 -1.069", "H 0.073 -1.821 -2.742", "H 0.581 -0.551 -3.471", "H -0.380 -0.098 -1.665", "H -1.792 -0.110 -0.670"], "saddle 3": ["F 1.221 -0.350 0.919", "Si -0.195 -1.161 0.312", "Si 0.882 -3.061 -0.549", "Si -1.003 -1.336 2.530", "Si -2.400 -1.681 -0.604", "O 1.927 1.274 -1.617", "O -0.161 0.326 -0.842", "O -0.552 2.656 0.406", "O 1.783 3.517 -0.053", "H 2.269 -3.263 -0.045", "H 0.090 -4.275 -0.208", "H 0.958 -2.987 -2.037", "H -2.102 -2.340 2.626", "H 0.022 -1.686 3.555", "H -1.587 -0.024 2.936", "H -3.503 -0.887 0.023", "H -2.557 -1.465 -2.079", "H -2.740 -3.112 -0.351", "H 2.045 2.099 -1.081", "H 2.690 0.702 -1.425", "H 0.874 0.742 -1.216", "H -0.754 0.276 -1.612", "H 0.383 3.089 0.244", "H -1.238 3.216 -0.004", "H -0.544 1.770 -0.069", "H 1.848 4.380 -0.496", "H 2.343 3.580 0.739"], "intermediate 2": ["F 0.643 -1.593 2.488", "Si 0.228 -0.128 1.562", "Si 2.203 0.937 2.284", "Si -1.796 0.137 2.737", "Si -0.322 1.725 0.028", "O -1.656 -1.519 -1.504", "O 0.269 -1.230 0.148", "O 1.690 -0.861 -1.946", "O -0.361 -0.451 -3.483", "H 2.044 2.419 2.308", "H 2.707 0.518 3.623", "H 3.288 0.640 1.302", "H -2.159 1.577 2.856", "H -1.836 -0.451 4.106", "H -2.890 -0.514 1.956", "H -0.486 3.004 0.786", "H 0.711 2.027 -1.018", "H -1.596 1.570 -0.749", "H -1.271 -1.088 -2.343", "H -2.456 -1.024 -1.243", "H -0.938 -1.401 -0.767", "H 0.485 -2.136 0.435", "H -0.570 0.480 -3.673", "H 1.190 -0.989 -1.049", "H 2.283 -0.090 -1.865", "H -0.380 -0.914 -4.339", "H 0.974 -0.645 -2.638"], "saddle 4": ["F 1.948 -1.314 0.596", "Si 0.395 -1.401 0.078", "Si 0.404 -2.311 -2.096", "Si -0.865 -2.515 1.723", "Si -2.946 -0.600 -0.819", "O 1.267 2.023 -1.349", "O 0.012 0.258 0.040", "O 2.066 3.400 0.695", "O 0.390 1.902 1.986", "H 1.703 -2.992 -2.349", "H -0.690 -3.303 -2.226", "H 0.225 -1.232 -3.101", "H -1.981 -3.256 1.085", "H -0.001 -3.485 2.451", "H -1.406 -1.532 2.696", "H -3.991 -0.784 0.266", "H -3.676 0.405 -1.694", "H -3.215 -1.855 -1.627", "H 1.667 2.614 -0.619", "H 1.995 1.631 -1.868", "H 0.763 1.267 -0.867", "H -0.996 0.223 -0.240", "H 0.196 1.190 1.270", "H 3.005 3.322 0.938", "H 1.869 4.353 0.677", "H 0.776 1.461 2.767", "H 1.087 2.532 1.589"]}, "notes_on_the_results": {"doubts": ["For intermediate 1: a further imaginary mode of 126i cm⁻¹ remained, though it was pushed along that mode and relaxed again."]}, "run_times": ["search by a learned potential (OrbMol-v2) plus a model of solvation (27 atoms): 717 s on 32 vCPUs (Intel Xeon).", "convergence of saddles, with the descents to their ends, by B3LYP-D4 in C-PCM water, in PySCF, 7 runs (27 atoms): 608 to 1,996 s each on 8 vCPUs (AMD EPYC, Intel Xeon).", "relaxation of the lowest candidates by B3LYP-D4 in C-PCM water, in PySCF, 5 runs (27 atoms): 285 to 688 s each on 8 vCPUs (AMD EPYC).", "vibrations by B3LYP-D4 in C-PCM water, in PySCF, 10 runs (14 to 27 atoms): 146 to 1,284 s each on 16 vCPUs (AMD EPYC, Intel Xeon).", "def2-TZVPD single points in PySCF, in four functionals in SMD water, and in ωB97M-V also in C-PCM and a vacuum, 16 runs (3 to 27 atoms): 18 to 1,119 s each on 4 vCPUs (AMD EPYC, Intel Xeon).", "search by a learned potential (OrbMol-v2) plus a model of solvation, 3 runs (12 to 14 atoms): 19 to 310 s each on 16 vCPUs (AMD EPYC, Intel Xeon).", "relaxation of the lowest candidates by B3LYP-D4 in C-PCM water, in PySCF, 5 runs (3 to 14 atoms): 15 to 141 s each on 4 vCPUs (AMD EPYC).", "vibrations by B3LYP-D4 in C-PCM water, in PySCF, 4 runs (3 to 13 atoms): 7 to 212 s each on 4 vCPUs (AMD EPYC, Intel Xeon).", "search by a learned potential (OrbMol-v2) plus a model of solvation, 2 runs (3 to 5 atoms): 10 to 16 s each on 4 vCPUs (AMD EPYC)."]}